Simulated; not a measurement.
{"formula": "La2PdPt3Al2", "space_group": "P3m1", "property": "optical response and colour of a metal", "method": {"name": "r²SCAN", "program": "dft", "known_error": "In our tests on 21 metals, its reflectance near 633 nm missed the measured one by 4 percentage points in the median, but by 19 to 28 in copper, TiN and AuAl₂, and in an earlier test by 38 in VN."}, "notes": ["The spectrum is that of independent particles, without local fields or spin–orbit coupling. The free electrons' damping isn't calculated, but taken as 0.1 eV. The transitions between bands are smeared by 0.1 eV, and their lifetimes, which would smooth peaks and dips, are left out.", "A reflectance is a flat surface's at normal incidence, and the colour is that of its mirror reflection in daylight. They and ε are means over polarisations. The film is free-standing and has that mean ε, and the sunlight is AM1.5G. The sphere is far smaller than the wavelength, and a value for a range is a mean over photon energy. The dip is the lowest clear local minimum from 390 to 750 nm, and its place is only rough.", "r²SCAN misplaces the f levels of La, so the transitions from or to them are unreliable.", "The lowest plasmon is taken as the first energy at which ε₁ rises through zero with an ε₂ under 2, or under 5 if that zero is sharp. The strongest peak of energy loss can lie far higher. Over 8 eV ε₁ often grazes zero, so the plasmon can be many eV wide, and another zero could have counted. Its energy hasn't been tested against measurement."], "structure": {"cell": {"a": 4.367, "c": 10.074}, "sites": [["La", "1a", 0, 0, 0], ["La", "1b", "1/3", "2/3", 0.4954], ["Pd", "1a", 0, 0, 0.6808], ["Pt", "1a", 0, 0, 0.3188], ["Pt", "1b", "1/3", "2/3", 0.1844], ["Pt", "1b", "1/3", "2/3", 0.8074], ["Al", "1c", "2/3", "1/3", 0.2486], ["Al", "1c", "2/3", "1/3", 0.755]], "relaxed_in": "r²SCAN", "starting_structure": "a calculated one from the Open Quantum Materials Database"}, "values": {"unscreened_plasma_energy_of_free_electrons_eV": 4.45, "least_unscreened_plasma_energy_over_polarisations_eV": 3.77, "polarisation_of_plasmon_and_onset": "across c", "lowest_plasmon_eV": 12.39, "interband_onset_eV": null, "reflectance_percent": {"450 nm": 44, "550 nm": 39, "633 nm": 51, "650 nm": 53}, "permittivity_at_633_nm": {"ε1": -3.3, "ε2": 10}, "dip_in_reflectance": {"wavelength_nm": 520, "reflectance_percent": 37}, "interband_ε2": {"0.5 eV": 77, "0.75 eV": 48, "1 eV": 32, "1.25 eV": 25, "1.5 eV": 14, "2 eV": 9.8, "3 eV": 12, "5 eV": 6.3}, "plasmonic_quality_−ε1/ε2_at_633_nm": 0.32, "colour_CIELAB": {"L*": 71, "a*": 11, "b*": -1, "C*": 11}, "sunlight_absorbed_by_an_opaque_piece_percent": 41, "daylight_through_a_10_nm_film_percent": 43, "width_of_hyperbolic_range_eV": 0.0, "absorption_of_a_small_sphere_in_water_um2_per_um3": {"400 to 700 nm": 20, "700 to 1350 nm": 6.5}, "mean_interband_ε2_from_800_to_2500_nm": 36}, "ground_state": {"method": "r²SCAN", "program": "dft", "energy_above_hull_meV_per_atom": 52, "magnetic_order": "none"}, "notes_on_the_results": {"notes": ["The free electrons' plasma energy is 4.45 eV (4.8 across c and 3.8 along c). The plasmon is given for light polarised across c, where the crystal conducts best. That polarisation's ε₁ first rises through zero at 2.29 eV, but with an ε₂ of 8.7 that is too damped to count as a plasmon. The lowest zero that is sharp, or has little loss, is the plasmon at 12.39 eV.", "Up to 8 eV, the mean ε₂ of the transitions between bands has a local peak of 13 at 2.8 eV. For light polarised across c, the ε₂ of the transitions between bands is already over 1 at 0.3 eV, the lowest energy that is looked at, so no onset is given. A clear window, in which it stays under 1 just above the plasmon, is looked for only where the plasmon lies under 5 eV.", "At 633 nm, by axis, ε is −5.2 + 9.9i across c and 0.64 + 11i along c. Depending on the polarisation, it reflects 56% across c and 43% along c, a contrast of 13 points.", "Between 0.5 and 5 eV, a small sphere of it in water absorbs with its most prominent peak at 2.19 eV, where its cross-section for each volume is 24 μm² per μm³ and ε is −2.0 + 8.6i for the polarisation that absorbs most. By 5 eV that cross-section has risen further, to 62. The sphere's plasmon needs ε₁ near −3.5 and a small ε₂.", "From 2.80 eV to 3.66 eV, ε₁ is negative for one polarisation and positive for another, and that is the widest of several such stretches. But to count as hyperbolic it has to be larger in size than ε₂ in both, and no such range is 0.05 eV wide. Within that stretch it comes nearest at 3.24 eV, where ε is −1.6 + 11i across c and 3.3 + 13i along c."]}, "run_times": {"this_property": ["r²SCAN single point with independent-particle optics (8 atoms, 450 k-points, 144 bands, k·p interpolation between the k-points): 1.7 min on 4 vCPUs (AMD EPYC)."]}}